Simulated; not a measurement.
{"formula": "NaLaMo2O8", "space_group": "I-4", "property": "spin–orbit splittings at the band edges", "method": {"name": "r²SCAN with spin–orbit coupling", "program": "dft", "known_error": "In our tests on 11 semiconductors with no atom heavier than tellurium, r²SCAN's split-off energies were typically 5% under the measured ones (in Carrier and Wei, arXiv:cond-mat/0403409), while its gaps are usually too narrow, and its spin splittings have had only one test against measurement (Sakano et al., arXiv:1205.3005)."}, "notes": ["The bands, and so the gap, were made self-consistent with spin–orbit coupling, with no atom moved.", "Coordinates of k are in the reciprocal axes of the conventional cell.", "The remaining notes are on the crystal's structure and ground state.", "In a wide-gap oxide of Ti, V, Nb, Ta, Mo or W, the gap in r²SCAN is typically 0 to 15% below the measured edge of absorption, by our tests."], "values": {"r²SCAN_gap_without_the_coupling_eV": 3.94, "r²SCAN_gap_with_the_coupling_eV": 3.93, "valence_top_at": "Γ", "conduction_bottom_at": "zone-boundary point k = (0, 0, 1)", "valence_spin_splitting_meV": 0, "valence_spin_splitting_coefficient_α_eV_Å": "under 0.05", "conduction_spin_splitting_meV": 0, "conduction_spin_splitting_coefficient_α_eV_Å": "under 0.05"}, "structure": {"cell": {"a": 5.343, "c": 11.607}, "sites": [["Na", "2a", 0, 0, 0], ["La", "2c", 0, 0.5, 0.25], ["Mo", "2b", 0, 0, 0.5], ["Mo", "2d", 0, 0.5, 0.75], ["O", "8g", 0.1421, 0.2351, 0.4142], ["O", "8g", 0.1464, 0.7392, 0.8321]], "relaxed_in": "r²SCAN", "starting_structure": "a calculated one from the Alexandria database"}, "ground_state": {"method": "r²SCAN", "program": "dft", "energy_above_hull_meV_per_atom": 0, "magnetic_order": "none"}, "notes_on_the_results": {"notes": ["Without the coupling, neither edge is a threefold level that lies clear of the other bands, so no split-off energy is given.", "Spins at the valence edge: the band's two branches lie within 1 meV of each other. Near Γ they have no splitting that is linear in k, or one with a coefficient under 0.05 eV Å.", "Spins at the conduction edge: the band's two branches lie within 1 meV of each other. Near the zone-boundary point k = (0, 0, 1) they have no splitting that is linear in k, or one with a coefficient under 0.05 eV Å. The fit gives about 0.008, which is too small to be resolved here."]}, "run_times": {"this_property": ["r²SCAN+SOC single point with band energies (12 atoms, 75 k-points, with a search for the band edges over many further k-points): 18 s on 16 vCPUs (AMD EPYC)."]}}